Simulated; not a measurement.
{"formula": "BeGeAsP", "space_group": "I2_12_12_1", "property": "elastic stiffness", "method": {"name": "r²SCAN, from the stresses under strains of about 1% with the atoms relaxed, at 0 K", "program": "dft", "known_error": "In our tests of r²SCAN on semiconductors and insulators without moments, the bulk modulus was typically 6% from the measured one (167 crystals), and the shear modulus 4%, mostly too high (57)."}, "notes": ["The constants are the independent ones, in Voigt's notation, with x along a and y in the plane of a and b.", "The first three moduli are a polycrystal's, as Hill's means of Reuss's and Voigt's bounds, and they give the sound speeds and the Debye temperature. The hydrostatic bulk modulus is a single crystal's, in the limit of zero pressure. The minimum conductivity is Cahill's estimate of what vibrations alone would carry in the same solid fully disordered, at high temperature, and isn't the crystal's.", "An elastically stable crystal can still have unstable vibrations."], "structure": {"cell": {"a": 5.284, "b": 5.297, "c": 10.628}, "sites": [["Be", "4c", 0, 0.25, 0.1184], ["Ge", "4c", 0, 0.25, 0.6221], ["As", "4a", 0.2182, 0, 0.25], ["P", "4b", 0.25, 0.4777, 0]], "relaxed_in": "r²SCAN", "starting_structure": "a calculated one from the Open Quantum Materials Database"}, "values": {"bulk_modulus_GPa": 83.7, "shear_modulus_GPa": 64.2, "young_modulus_GPa": 153, "poisson_ratio": 0.19, "elastically_stable": true, "elastic_constants_GPa": {"C11": 147, "C12": 52.7, "C13": 51.1, "C22": 147, "C23": 50.3, "C33": 151, "C44": 77.0, "C55": 77.2, "C66": 78.5}, "density_g_per_cm3": 4.19, "hydrostatic_bulk_modulus_GPa": 83.7, "bulk_modulus_bounds_GPa": [83.7, 83.7], "shear_modulus_bounds_GPa": [62.5, 65.9], "universal_anisotropy_index": 0.28, "bulk_over_shear_modulus": 1.3, "young_moduli_along_x_y_z_GPa": [120, 120, 125], "linear_compressibilities_along_x_y_z_per_TPa": [3.97, 4.03, 3.95], "longitudinal_sound_speed_km_per_s": 6.36, "transverse_sound_speed_km_per_s": 3.92, "mean_sound_speed_km_per_s": 4.32, "debye_temperature_K": 486, "minimum_lattice_thermal_conductivity_W_per_m_K": 1.1}, "ground_state": {"method": "r²SCAN", "program": "dft", "energy_above_hull_meV_per_atom": 8, "magnetic_order": "none"}, "notes_on_the_results": {"notes": ["The remaining notes are on the crystal's structure and ground state.", "At its size, the gap in r²SCAN is typically 20 to 40% too narrow, by our tests, and can be under half the real one."]}, "run_times": {"this_property": ["r²SCAN relaxation in a fixed cell for the elastic constants, 6 runs (8 atoms, 360 k-points): from 14 s to 39 s (both of those: 5 steps) on 16 vCPUs (AMD EPYC), summing to 2.3 min."]}}